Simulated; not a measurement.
{"formula": "NaAg3F4", "space_group": "Pmmn", "property": "electric field gradients and quadrupole couplings", "method": {"name": "r²SCAN", "program": "dft", "known_error": "In our tests on 74 crystals, 83 quadrupole couplings of various elements lay typically 10% from the measured ones, and within 25% four times in five, though small ones can be far off."}, "notes": ["The gradients are for atoms at rest. Vzz is the tensor's principal value of largest size. A coupling is the size of eQVzz/h, for the isotope's tabulated quadrupole moment Q (Stone, IAEA, INDC(NDS)-0833, 2021). A site's number counts its element's sites in the structure's order.", "The remaining notes are on the crystal's structure and ground state.", "r²SCAN puts Cu's and Ag's filled d levels too high, so such a compound's gap is typically 1 to 2 eV too narrow, and can close."], "structure": {"origin_choice": 2, "cell": {"a": 4.777, "b": 7.016, "c": 7.66}, "sites": [["Na", "2a", 0.25, 0.25, 0.1921], ["Ag", "2b", 0.25, 0.75, 0.1174], ["Ag", "4e", 0.25, 0.0461, 0.651], ["F", "2a", 0.25, 0.25, 0.907], ["F", "2b", 0.25, 0.75, 0.813], ["F", "4e", 0.25, 0.5131, 0.3482]], "relaxed_in": "r²SCAN", "starting_structure": "a calculated one from the Alexandria database"}, "values": {"sites": {"Na": {"Vzz_1e21_V_per_m2": -0.46, "asymmetry": 0.78, "Vzz_axis": "along c (towards a neighbouring F)", "isotope": "23Na", "quadrupole_coupling_size_MHz": 1.16, "highest_NQR_line_MHz": 0.635}, "Ag1": {"Vzz_1e21_V_per_m2": 8.88, "asymmetry": 0.2}, "Ag2": {"Vzz_1e21_V_per_m2": 6.23, "asymmetry": 0.04}, "F1": {"Vzz_1e21_V_per_m2": -3.46, "asymmetry": 0.47}, "F2": {"Vzz_1e21_V_per_m2": -3.5, "asymmetry": 0.62}, "F3": {"Vzz_1e21_V_per_m2": -5.39, "asymmetry": 0.08}}}, "ground_state": {"method": "r²SCAN", "program": "dft", "energy_above_hull_meV_per_atom": 79, "magnetic_order": "none"}, "run_times": {"this_property": ["r²SCAN single point with electric field gradients (16 atoms, 144 k-points): 28 s on 4 vCPUs (Intel Xeon)."]}}